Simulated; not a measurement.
{"formula": "C12H8S4", "space_group": "P-1", "property": "lattice thermal conductivity", "of": {"temperature_K": 300}, "method": {"name": "the phonons' Boltzmann equation with three-phonon, four-phonon and isotope scattering, and wave-like tunnelling between branches, on forces from r²SCAN+rVV10", "program": "The DFT code, phono3py 4.13 and FourPhonon 1.3, with our own scripts for the force constants", "known_error": "Our test against measurement left out runs that failed such a check."}, "notes": ["An element's sites are numbered in the order in which the structure lists them.", "Wavevectors q are in the reciprocal axes of the conventional cell.", "The remaining notes are on the crystal's structure and ground state.", "In a crystal of molecules, the gap in r²SCAN+rVV10 was typically 35 to 45% narrower than by G₀W₀ in our tests."], "caution": "Some of these results are doubtful; see the notes after them.", "structure": {"cell": {"a": 6.984, "b": 7.218, "c": 7.171, "alpha": 113.6, "beta": 95.82, "gamma": 116.98}, "sites": [["C", "2i", 0.0437, 0.1347, 0.3277], ["C", "2i", 0.0969, 0.3129, 0.5354], ["C", "2i", 0.1967, 0.065, 0.282], ["C", "2i", 0.3021, 0.4222, 0.6993], ["C", "2i", 0.3997, 0.1696, 0.4447], ["C", "2i", 0.4541, 0.3468, 0.6548], ["H", "2i", 0.0211, 0.6315, 0.4257], ["H", "2i", 0.1183, 0.9521, 0.7972], ["H", "2i", 0.1569, 0.9258, 0.1209], ["H", "2i", 0.5183, 0.1135, 0.4101], ["S", "2i", 0.28, 0.5261, 0.1513], ["S", "2i", 0.3668, 0.6675, 0.9499]], "relaxed_in": "r²SCAN+rVV10", "starting_structure": "a measured one from the Crystallography Open Database"}, "values": {"conductivity_W_per_m_K": null}, "ground_state": {"method": "r²SCAN+rVV10", "program": "dft", "energy_above_hull_meV_per_atom": 177, "magnetic_order": "none"}, "notes_on_the_results": {"notes": ["The conductivity isn't settled, since much of the heat would pass by tunnelling between modes, which this method overestimates in a crystal of weakly bound layers, chains or molecules.", "The solution itself came to 1.49 W/(m K), as a mean over directions. That and the figures below may be far off, and count as no values. The force constants were fitted to the forces in 142 randomly displaced supercells, with Born charges found by perturbation theory with r²SCAN.", "By direction, the solution came to 1.89 W/(m K) along a, 1.12 along b and 1.35 along c, and its principal values are 0.53, 1.63 and 2.30. The lowest lies 37° from b. Across weak bonds the value is the least sure: in three layered crystals, other random supercells moved it by 11 to 24%, and the ratio of the best direction to the worst by up to 37%. The middle principal value, 1.63, may be too high, since 58% of it is tunnelling between modes, which this method overestimates across weakly bound chains or molecules.", "The heat capacity is 1.50 MJ/(m³ K). In displacements as large as classical thermal motion's, the cubic forces are 12% of the harmonic ones. The strongest bonds set that figure, which says little of a loosely held atom. Over all the modes, most of which carry little heat, the phonons' widths are on average 4.8% of their frequencies, and would be 1.8% without four-phonon scattering. Four-phonon collisions make 25% of the scattering of those that carry the heat.", "Half of the heat is carried by phonons below 32 cm⁻¹, and nine tenths below 106, in a spectrum that reaches 3182 and whose widest gap runs from 1588 to 3154. Half is carried by free paths of over 8.6 nm, in modes that hold 1.1% of the heat capacity. Half is carried by phonons that are faster than 2.2 km/s, and half by those that live longer than 3.8 ps. These medians follow whichever modes still carry the heat, so more scattering can raise them. Those figures are of the mean over directions. In the worst one, half of the heat is carried by modes that hold 0.33% of the heat capacity, and the carriers' velocities have a median component that way of 1.4 km/s, and their lifetimes a median of 5.0 ps. In the best, those are 0.80%, 1.7 km/s and 3.7 ps.", "By frequency, in steps of 20 cm⁻¹ from zero, the shares of the heat are 17, 45, 20, 4, 4, 3, 2, 0 and 1%, with 4% above 180. By branch, counted from the lowest at each wavevector, the first 6 carry 33, 28, 21, 3, 1 and 3%, and the other 66 together 12%.", "These are the 8 modes with the largest shares of the heat on this mesh of 343 wavevectors, each with its number of equivalent wavevectors, its frequency, speed and lifetime, and their joint share: branch 3 at q = (1/7, 0, −1/7), ×2, 32 cm⁻¹, 3.8 km/s, 8.6 ps, 2.8%; branch 3 at q = (1/7, 0, 0), ×2, 29 cm⁻¹, 3.6 km/s, 8.5 ps, 2.7%; branch 1 at q = (0, 0, 1/7), ×2, 12 cm⁻¹, 2.7 km/s, 16 ps, 2.7%; branch 2 at q = (1/7, 0, 0), ×2, 20 cm⁻¹, 2.7 km/s, 13 ps, 2.4%; branch 2 at q = (1/7, −1/7, 0), ×2, 14 cm⁻¹, 2.6 km/s, 13 ps, 2.1%; branch 3 at q = (0, 0, 1/7), ×2, 32 cm⁻¹, 3.7 km/s, 6.2 ps, 2.0%; branch 3 at q = (0, 1/7, 0), ×2, 30 cm⁻¹, 3.8 km/s, 6.0 ps, 2.0%; branch 3 at q = (0, 1/7, −1/7), ×2, 29 cm⁻¹, 3.3 km/s, 6.8 ps, 1.8%. The modes nearest Γ also stand for the longer waves that the mesh misses, so their shares, and those of the lowest frequencies, depend on the mesh. The four-phonon rates are sampled at random, so the lifetime and share of a mode that is scattered mostly that way can be far off.", "It would be 25% higher without four-phonon scattering, the same with one isotope of each element, and the same by relaxation times, which treat every collision as resisting the flow. Tunnelling between modes gives 56% of it, or 0.83 W/(m K), which is left out of the shares of the heat above. Our own correction for the longest sound waves, which phono3py's mesh samples poorly, gives 7% of the conductivity. In grains of 100 nm, whose walls scatter every phonon, it is 1.40 W/(m K), or 94% as much. That includes 0.83 W/(m K) of tunnelling, which was calculated again with the walls' scattering added to the modes' widths. Of the heat in those grains, tunnelling aside, half is carried below 35 cm⁻¹ and nine tenths below 113, and the lowest three branches carry 79%. With tunnelling, the conductivity within such a grain is 1.80 W/(m K) along a, 1.05 along b and 1.26 along c. Tunnelling isn't calculated again for the mean values without four-phonon scattering and with one isotope of each element, but is held at 0.83 W/(m K).", "By the fitted force constants, the lowest optical mode at Γ is 53 cm⁻¹, moving the atoms mostly along a, with 67% of its kinetic energy on C (16% on C3 and 16% on C1) and 27% on S (14% on S2 and 13% on S1); and the lowest mode of the waves that double the cell, at q = (0, 1/2, 1/2), is 16 cm⁻¹, with 51% of its kinetic energy on C and 46% on S (23% on S2 and 23% on S1). Under 40 cm⁻¹ the fit can be off by tens of cm⁻¹, and can hide a weak instability. A mode can be low because its atoms are heavy, so these shares needn't show which atom is held most loosely.", "At 300 K its phonons are strongly damped. Heat then also shifts their frequencies, which is left out, and can change the value by a third or more. The widths and the four-phonon share may be too high, and the conductivity too low, since the crystal has stiff bonds, with phonons up to 3182 cm⁻¹, and where such bonds swing, as in a molecular ion, this method can overstate four-phonon scattering. Hydrogen's zero-point motion is large, and its effect on the force constants is left out. In our test, r²SCAN gave LiH 1.5 times its measured conductivity, and NaH 3 times a pressed pellet's.", "In its harmonic spectrum, by frozen waves, a mode at Γ or on the zone's boundary is too soft, beside the calculation's noise, to be sure of its frequency or that it's real."]}, "run_times": {"this_property": ["Drawing of randomly displaced supercells: 5 s on 4 vCPUs (AMD EPYC).", "r²SCAN+rVV10 single point, 146 runs: from 4 s (72 atoms, 12 k-points) to 26 s (120 atoms, 2×2×2 k-mesh) on 16 vCPUs, summing to 26 min.", "r²SCAN DFPT permittivity and Born charges with their ground state (24 atoms, 4×4×4 k-mesh, further k-points of its own for the field's response): 11 s on 16 vCPUs (AMD EPYC).", "phono3py and FourPhonon, phonon Boltzmann transport with three-phonon scattering and randomly sampled four-phonon processes, after a fit of force constants to given forces (24 atoms, 343 three-phonon q-points): 23 min on 16 vCPUs (AMD EPYC).", "Together these used 13 vCPU-hours."]}}